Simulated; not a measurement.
{"formula": "Li2MgPd2Sn2", "space_group": "R-3m", "property": "band gap", "method": {"name": "HSE06, without phonons or spin–orbit coupling", "program": "dft", "known_error": "In our tests HSE06 closed several narrow gaps, of up to 0.3 eV, and an optical one of 0.75 eV. A zero can also be false where the real crystal has a lower symmetry."}, "structure": {"cell": {"a": 4.544, "c": 20.135}, "sites": [["Li", "6c", 0, 0, 0.1484], ["Mg", "3a", 0, 0, 0], ["Pd", "6c", 0, 0, 0.2805], ["Sn", "6c", 0, 0, 0.4221]], "relaxed_in": "r²SCAN", "starting_structure": "a guess, made by putting other elements into another crystal's structure, and relaxing or resizing it with learned potentials"}, "values": {"band_gap_eV": 0.0, "band_gap_with_spin_orbit_eV": null}, "ground_state": {"method": "r²SCAN", "program": "dft", "energy_above_hull_meV_per_atom": 0, "band_gap_eV": 0.0, "band_gap_with_spin_orbit_eV": 0.0, "magnetic_order": "none"}, "notes_on_the_results": {"notes": ["HSE06 with spin–orbit coupling wasn't run, since so plain a metal would have no gap with it either."]}, "run_times": {"this_property": ["HSE06 single point with band energies (7 atoms, 196 k-points, bands at 5 k-points): 28 s on 16 vCPUs (Intel Xeon)."]}}